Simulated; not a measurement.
{"formula": "Ag2CdGeS4", "space_group": "Pna2_1", "property": "electronic permittivity and Born charges", "method": {"name": "HSE06 perturbation theory, with the ions held, on the structure from r²SCAN", "program": "dft", "known_error": "In our tests of HSE06 on 19 crystals without moments, the electronic permittivity was typically 2% from the measured one, and at worst 35% too low."}, "notes": ["The indices and the reflectance, at normal incidence, hold well below the gap and above the vibrations, and the polarisability is by Clausius and Mossotti's relation. A single permittivity is a mean over directions, and the single index and the reflectance follow from the mean electronic permittivity. The principal indices are listed lowest first, and the birefringence is their spread.", "Tensors have x along a and y in the plane of a and b, and a Born tensor is that of the atom at its site's listed position, with a row for each direction of the field. An element's sites are numbered in the structure's order.", "The structure's stability wasn't tested in HSE06.", "The remaining notes are on the crystal's structure and ground state.", "r²SCAN puts Cu's and Ag's filled d levels too high, so such a compound's gap is typically 0.6 to 1.1 eV too narrow, and can close."], "caution": "Some of these results are doubtful; see the notes after them.", "structure": {"cell": {"a": 13.821, "b": 8.041, "c": 6.639}, "sites": [["Ag", "4a", 0.0758, 0.2413, 0], ["Ag", "4a", 0.1604, 0.9995, 0.482], ["Cd", "4a", 0.1583, 0.4877, 0.4908], ["Ge", "4a", 0.0902, 0.7424, 0.9971], ["S", "4a", 0.0606, 0.2417, 0.615], ["S", "4a", 0.092, 0.7455, 0.6621], ["S", "4a", 0.164, 0.5132, 0.1074], ["S", "4a", 0.1648, 0.973, 0.1041]], "relaxed_in": "r²SCAN", "starting_structure": "a calculated one from the Materials Project"}, "values": {"electronic_permittivity": 5.7, "refractive_index": 2.39, "principal_refractive_indices": [2.371, 2.377, 2.417], "birefringence": 0.046, "reflectance_below_the_gap": 0.168, "electronic_polarisability_Å3_per_formula_unit": 26.9, "electronic_permittivity_tensor": [[5.62, 0, 0], [0, 5.65, 0], [0, 0, 5.84]], "born_charges_e": [{"site": "Ag1", "mean": 1.1, "tensor": [[0.92, -0.02, -0.02], [-0.02, 1.26, 0.01], [-0.01, 0, 1.13]]}, {"site": "Ag2", "mean": 1.08, "tensor": [[1.14, -0.02, 0], [-0.06, 0.98, -0.01], [0, 0.01, 1.11]]}, {"site": "Cd", "mean": 2.29, "tensor": [[2.42, 0.19, 0.02], [-0.09, 2.08, -0.19], [-0.11, 0.19, 2.38]]}, {"site": "Ge", "mean": 2.88, "tensor": [[2.68, 0.02, -0.12], [0.05, 2.91, 0.08], [0.04, -0.07, 3.04]]}, {"site": "S1", "mean": -1.8, "tensor": [[-2.49, -0.26, -0.27], [-0.21, -1.45, 0.12], [-0.26, 0.09, -1.47]]}, {"site": "S2", "mean": -1.84, "tensor": [[-1.26, 0.12, 0.09], [0.14, -1.51, -0.26], [0.12, -0.3, -2.74]]}, {"site": "S3", "mean": -1.88, "tensor": [[-1.46, 0.37, -0.2], [0.45, -2.16, 0.53], [-0.14, 0.47, -2.03]]}, {"site": "S4", "mean": -1.83, "tensor": [[-1.96, -0.48, -0.01], [-0.63, -2.11, -0.26], [-0.03, -0.3, -1.43]]}]}, "ground_state": {"method": "r²SCAN", "program": "dft", "energy_above_hull_meV_per_atom": 0, "magnetic_order": "none"}, "notes_on_the_results": {"notes": ["Those differ slightly, which adds to the error of any difference between the runs, and can by itself fail a check.", "The field's k-mesh was a little too coarse. So HSE06's response is corrected by two thirds of the change that r²SCAN shows from that mesh to a converged one, since HSE06's electronic permittivity changed by about that share in our tests. Uncorrected, the mean electronic permittivity is 5.56.", "Where the gap without exact exchange is narrow or closed, as it is here, HSE06's electronic permittivity can be far off."]}, "run_times": {"this_property": ["HSE06 single point (32 atoms, 12 k-points): 2.3 min on 16 vCPUs (Intel Xeon).", "HSE06 DFPT permittivity and Born charges with their ground state (32 atoms, 12 k-points): 69 min on 32 vCPUs (Intel Xeon).", "r²SCAN DFPT permittivity and Born charges with their ground state (32 atoms, 12 k-points): 8.5 min on 16 vCPUs (Intel Xeon).", "r²SCAN DFPT permittivity and Born charges with their ground state (32 atoms, 36 k-points, further k-points of its own for the field's response): 3.4 min on 16 vCPUs (AMD EPYC).", "Together these used 40 vCPU-hours."]}}